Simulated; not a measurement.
{"formula": "MoS2", "space_group": "P6_3/mmc", "property": "point defect", "of": {"defect": "interstitial Pd"}, "method": {"name": "DD-RSH-CAM supercell at one k-point, with the atoms relaxed from where r²SCAN+rVV10 left them after a search in PBEsol, and corrected for its size, with r²SCAN+rVV10's changes of energy in a larger supercell of 114 atoms", "program": "VASP 6.6.1, with our DFT code for the band gap and the permittivities, and pydefect 0.10.1 for the correction", "known_error": "Only four levels of V to Ni in semiconductors were checked, which were 0.5 eV from measured ones on average and up to 1.2; those tests had no larger supercell, no relaxation in the hybrid and no 4d or 5d guest. This method failed a later check on impurities of many sorts, though it would have passed without the cases in Ge. It missed 6 of 24 measured levels, and we allowed at most a fifth. With each missed one put at a band edge, it was off by 19% of the gap on average, and a guess of mid-gap by 28%. That leaves out 82 more, which it hadn't settled or hadn't been run for. Of the 17 in hosts other than Ge it missed 3, and was off by 14%, against that guess's 25%."}, "notes": ["Charges from +4 to 0 were calculated, in a supercell of 54 atoms whose images lie 9.5 Å apart. There, at one mean-value k-point, away from Γ, VASP relaxed 14 defect structures with PBEsol, and then, with r²SCAN+rVV10, the best at each charge that the defect held. A relaxation stops, often at its first step in the second functional, once it is predicted to gain under 4 meV more in the first or 8 meV in the second, and that gain is counted. One that runs out of steps may have up to 50 meV left. The size correction (after Kumagai and Oba) uses a static permittivity of 5.8 to 14.8 by axis.", "Each charge's spin was chosen at a k-point that splits degenerate levels, and in PBEsol unless another came close there, so a higher one may be the true one. Only its likeliest places were calculated, so a lower one may have been missed. Only the nearest neighbours are listed, so longer bonds may be left out."], "caution": "Some of these results are doubtful; see the notes after them.", "structure": {"cell": {"a": 3.173, "c": 12.435}, "sites": [["Mo", "2c", "1/3", "2/3", 0.25], ["S", "4f", "1/3", "2/3", 0.6249]], "relaxed_in": "r²SCAN+rVV10", "starting_structure": "a measured one from the Crystallography Open Database"}, "values": {"host_band_gap_eV": 1.47, "stable_charges": [0], "further_charges_may_be_stable": true, "transition_levels": []}, "ground_state": {"method": "r²SCAN+rVV10", "program": "our DFT code", "energy_above_hull_meV_per_atom": 0, "magnetic_order": "none"}, "notes_on_the_results": {"notes": ["VASP then relaxed the perfect cell and three of the defect's structures in DD-RSH-CAM, on the same lattice but without dispersion forces. The perfect cell's atoms moved by up to 0.02 Å, which gained 0.23 eV, and the defect's structures were given the same moves beforehand. The valence-band top is the perfect cell's highest level, moved by r²SCAN's step from its k-point to the true top. The gap of 1.47 eV is DD-RSH-CAM's by our DFT code on r²SCAN's structure, less the 0.01 eV by which relaxing narrowed it at the cell's k-point. DD-RSH-CAM's share of exact exchange falls from 100% at short range to 8% at long range, which is the inverse of the crystal's electronic permittivity, and is half way between at 0.3 Å. Where a band edge is made of d levels whose shell isn't full, DD-RSH-CAM's gap can be far too wide: by 1 to 3 eV in the monoxides from MnO to NiO (Liu et al., 2020, J. Phys.: Condens. Matter 32, 015502). In our tests it is 0.7 eV too wide in TiO₂, whose shell is empty, and in LiCoO₂, whose cobalt has no moment, it is 6.5 eV where HSE06 gives 4.2.", "A charge of +1 isn't counted, since its last carriers may belong to the host, and stay near the defect only in so small a cell. But it may be a real state of the defect.", "With r²SCAN+rVV10, VASP also relaxed the states that are stable or nearly so in a larger supercell, of 114 atoms whose images lie 13.8 Å apart, and corrected them likewise. That changed their energies by +0.25 eV at +2, +0.11 eV at +1 and +0.05 eV at 0. DD-RSH-CAM wasn't run in that cell, and its energies at those charges are given the same changes.", "As the Fermi level rises through the gap, the defect's charge seems to go from +1 to 0. (+1/0) isn't settled, and came out 0.06 eV above the valence-band top and 1.41 eV below the conduction-band bottom. No negative state was found to be stable in the gap.", "Counting from the valence-band top, the study from r²SCAN+rVV10's energies, in HSE06's gap of 1.5 eV, has no level in the gap.", "At a charge of +1, with one unpaired electron, it has 4 S at 2.21 to 2.33 Å. At a charge of 0, it has 4 S at 2.21 to 2.33 Å.", "The defect's own relaxation in DD-RSH-CAM gained 0.01 eV at +2, 0.01 eV at +1 and 0.01 eV at 0.", "Where Pd has a partly filled d or f shell, its levels are less sure, since its starting structures and spins come from semilocal functionals, and a hybrid too can misplace such a shell. No run was made at a negative charge, since the search stops where PBEsol shows no level of the defect's own for more electrons, so such a state isn't ruled out.", "The functionals r²SCAN+rVV10, HSE06 and DD-RSH-CAM agree that this defect stays neutral, with no donor or acceptor level. Further charges may be stable in each. These results aren't independent: each hybrid starts from r²SCAN+rVV10's structures and spins and tries no other charge, and r²SCAN+rVV10 takes HSE06's band edges.", "Across a series of dopants between the atoms in this crystal, r²SCAN+rVV10 and HSE06 mostly agree on the trend of the levels that both give as values. Among 18 dopants, 64 pairs of those levels have the same charges and lie at least 5% of the gap apart in some functional, and both put 55 of these pairs in the same order. That leaves out any level that one of them doesn't settle, on which they may agree less. On whether a dopant can turn positive, negative, both or neither anywhere in the gap, they agree for 22 of the 23 whose stable charges both give. DD-RSH-CAM has too few of those levels to be compared.", "The remaining notes are on the crystal's structure and ground state.", "At its size, the gap in r²SCAN+rVV10 is typically 20 to 40% too narrow, by our tests, and can be under half the real one."]}, "run_times": {"this_property": ["Our DFT code, r²SCAN DFPT permittivity and Born charges with their ground state (6 atoms, 243 k-points, further k-points of its own for the field's response): 32 s on 4 vCPUs (Intel Xeon).", "Our DFT code, RPA@r²SCAN dielectric matrix at one q-point with its ground state (6 atoms, 9 k-points, 973 empty bands, 150 eV screening cutoff): 5 s on 16 vCPUs (AMD EPYC).", "Our DFT code, DD-RSH-CAM single point (6 atoms, 243 k-points): 16 s on 16 vCPUs (AMD EPYC).", "Our DFT code, DD-RSH-CAM's screened stand-in single point with band energies (6 atoms, 243 k-points, bands at 4 k-points): 43 s on 16 vCPUs (AMD EPYC).", "Our DFT code, r²SCAN single point, 2 runs (6 atoms): 4 s (98 k-points) and 9 s (432 k-points) on 4 vCPUs (Intel Xeon).", "Our DFT code, r²SCAN single point with band energies, 4 runs (6 atoms): from 7 s (98 k-points, bands at 8 k-points) to 11 s (98 k-points, bands at 79 k-points) on 4 vCPUs (Intel Xeon), summing to 34 s.", "Our DFT code, HSE06 single point with band energies (6 atoms, 243 k-points, bands at 4 k-points): 47 s on 16 vCPUs (Intel Xeon).", "Our DFT code, r²SCAN DFPT Γ-point phonons, permittivity and Born charges with their ground state (6 atoms, 243 k-points, further k-points of its own for the field's response): 12 s on 16 vCPUs (Intel Xeon).", "pydefect, finite-size charge corrections, 17 runs: 3 to 4 s each on 4 vCPUs (AMD EPYC), summing to 52 s.", "Its runs, timed or not, include those on the perfect crystal, and the semilocal search for the defect's structures."]}}